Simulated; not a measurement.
{"material": "amorphous SiO₂/largely crystalline HfO₂ with an oxide layer of 50% Li and 50% U", "family": "dipole layers between amorphous silica and largely crystalline hafnia", "design": {"dopant": "Li", "codopant": "U", "share": 50}, "added_cations_1e14_per_cm2": {"Li": 3.63, "U": 3.63}, "method": "Learned potentials made this structure. NEP89 quenched the two films, and PET-MAD relaxed them, and then, with every mass set to 25 u, melted the middle of the stack at 5000 K, held it at 3200 K for 4.5 ps, cooled it to 1400 K in 9 ps and then to 100 K, and relaxed it. r²SCAN at 500 eV (PAW, Γ point, dipole correction) then relaxed it for up to 12 steps, towards 0.12 eV/Å. Atoms tagged 0 stayed where the potentials put them, and those tagged 2 moved as one body. The undoped stacks' and crystalline oxides' values were calculated beforehand in the DFT code, with the same PAW files. A threshold shift is the vacuum step of a blank, which is the same stack with a layer of HfO₂, less this stack's.", "check_against_measurements": "This method missed its check: for six elements, differences between mean shifts were 0.32 V off, where 0.25 was allowed and predicting no change gives 0.44. That supports a large change's direction, and not its size. The other quantities are unchecked. No measured shift was compared for Li. No measured shift was compared for U.", "limits": "There is no silicon channel, gate metal or fixed charge, and the layer was put at the interface by hand. The potentials have no explicit long-range electrostatics. PET-MAD's energies favour large dipoles more than r²SCAN's do, so it probably exaggerates differences between layers. The slab's free faces can set its gap. The melt's height is fixed by an assumed volume for each oxide, which the added thickness mostly repeats.", "note": "This is one small glass. Its step scatters from glass to glass by 0.6 to 1.2 V, depending on the layer, so only the mean of many is a prediction. A state's shares are as the DFT code divides it among the atoms, and another division would give other shares.", "zero_of_the_shifts": "The blank only adds HfO₂ to HfO₂, which should shift nothing, yet its vacuum step lies 0.26 ± 0.05 V from that of the stack with no layer, for an unknown cause. So the zero of these shifts is unsure by about that much, and those from the blank were mostly more negative than the measured ones.", "threshold_shift_of_all_cells_V": {"mean": -0.603, "standard_error": 0.077, "cells": 122, "mean_from_the_stack_with_no_layer": -0.338}, "r2SCAN": {"vacuum_step_hafnia_less_silica_eV": -0.984, "slab_gap_eV": 1.624, "highest_filled_state_shares": {"Si": 0.0, "O": 0.95, "Hf": 0.05, "U": 0.0, "Li": 0.0}, "lowest_empty_state_shares": {"Si": 0.0, "O": 0.1, "Hf": 0.0, "U": 0.9, "Li": 0.0}, "threshold_shift_V": -0.794, "largest_force_left_eV_per_angstrom": 0.109, "dopants": {"Li": {"effective_coordination_number": 3.3, "oxygen_bond_angstrom": 2.007, "share_of_its_oxygens_on_Si": 0.5, "share_of_its_oxygens_on_Hf": 0.25}, "U": {"effective_coordination_number": 4.35, "oxygen_bond_angstrom": 1.994, "share_of_its_oxygens_on_Si": 0.37, "share_of_its_oxygens_on_Hf": 0.37}}, "Si_O_Si_bridges": 43, "oxygens_on_one_Si": 10, "O_O_bonds": 0}, "structure_from_the_learned_potentials": {"cell_angstrom": [10.5, 10.5, 29.0], "elements": "Si O O Si O O O O O O O O O O Si O O O O Si O Si O Si O O O Si O O Si O Si Si O O O O O Si O O Si Si Si Si Si O O O O O O Si Si O O O Si Si Si Si O O O O O O Si Si O O O O O Hf O O Hf Hf O O O Hf Hf O Hf O Hf O O Hf O O O O O O O O O O Hf Hf O Hf O Hf Hf Hf O O Hf O O O O O O O O Hf O O O O O O Hf O O Hf O Hf Hf O Hf O Hf Hf Hf O O O O U O O O Li O O Li O U O O O O O U O U O Li Li", "tags": "0110000011001011011111110101001001100110111010111110011011000011000001101222211212122212221112222212212111211111211122111211212112221111222121221111111111111111111111", "positions_angstrom": [[5.218, 5.362, 7.993], [1.238, 6.422, 11.678], [8.093, 3.707, 9.387], [4.324, 3.213, 6.104], [1.137, 1.319, 5.919], [6.629, 0.207, 6.122], [0.399, 10.289, 8.074], [4.559, 6.758, 7.434], [1.793, 5.427, 9.227], [3.149, 5.216, 15.857], [2.836, 3.386, 5.462], [2.194, 7.564, 6.65], [0.886, 8.027, 9.774], [7.838, 1.337, 8.239], [1.763, 3.758, 9.172], [9.778, 5.842, 10.029], [4.456, 1.588, 6.232], [9.223, 9.519, 9.857], [6.348, 7.161, 11.52], [7.62, 3.419, 14.96], [5.371, 5.55, 9.575], [4.329, 9.928, 9.436], [3.62, 0.718, 10.147], [5.218, 3.465, 12.945], [0.028, 6.51, 5.501], [9.933, 0.316, 12.092], [10.154, 7.907, 7.655], [0.812, 6.432, 10.108], [5.563, 3.87, 5.228], [4.366, 4.037, 7.526], [3.107, 3.694, 15.242], [4.326, 9.26, 6.281], [7.028, 4.199, 5.929], [9.46, 4.536, 9.069], [0.35, 8.216, 16.056], [3.38, 8.829, 8.646], [7.637, 2.713, 6.138], [5.294, 9.276, 10.534], [4.693, 2.258, 11.978], [1.472, 2.885, 6.198], [3.795, 6.549, 11.481], [7.592, 9.483, 11.864], [6.149, 8.754, 11.831], [0.607, 7.782, 6.331], [2.566, 7.297, 12.239], [0.201, 0.11, 6.452], [8.695, 10.429, 11.144], [5.616, 4.705, 12.0], [0.144, 0.743, 15.292], [6.53, 3.1, 13.804], [5.38, 9.058, 13.217], [1.792, 2.91, 7.79], [9.182, 0.542, 6.141], [5.272, 6.013, 11.136], [7.364, 2.224, 9.518], [9.522, 5.233, 7.551], [5.733, 2.464, 9.643], [3.034, 3.232, 10.063], [10.381, 8.952, 8.887], [7.81, 1.194, 6.637], [5.103, 0.162, 6.674], [3.623, 8.076, 7.22], [0.17, 3.509, 9.506], [7.924, 1.328, 10.741], [5.194, 0.178, 8.282], [0.514, 9.245, 5.617], [6.644, 5.122, 7.224], [0.252, 3.848, 5.725], [9.777, 5.136, 5.964], [4.28, 2.197, 10.406], [1.843, 7.182, 17.958], [8.309, 4.967, 5.242], [8.922, 4.432, 18.238], [5.402, 8.349, 21.948], [5.403, 5.63, 21.763], [1.905, 6.885, 23.345], [1.904, 5.631, 21.763], [5.43, 4.472, 18.161], [8.774, 5.902, 19.608], [5.4, 1.629, 23.337], [7.262, 1.745, 19.786], [3.65, 0.336, 23.701], [3.61, 1.669, 19.822], [7.151, 9.467, 22.234], [0.152, 4.222, 22.251], [1.899, 3.104, 21.954], [3.561, 8.6, 18.325], [7.148, 2.776, 23.771], [8.899, 1.629, 23.339], [8.902, 3.108, 21.958], [9.208, 9.958, 17.772], [3.706, 3.107, 18.378], [7.193, 9.793, 20.106], [7.151, 8.031, 23.767], [1.895, 0.381, 21.75], [8.906, 5.635, 21.769], [8.898, 0.382, 21.75], [1.904, 8.351, 21.947], [0.206, 4.52, 20.169], [0.15, 2.776, 23.772], [5.4, 0.378, 21.749], [9.077, 1.948, 17.973], [3.652, 4.219, 22.243], [1.854, 0.64, 19.647], [7.927, 4.979, 15.201], [5.482, 5.765, 19.686], [3.653, 8.033, 23.766], [1.903, 5.82, 19.614], [7.106, 3.171, 18.366], [0.161, 3.227, 18.614], [5.224, 9.651, 17.914], [3.601, 4.479, 20.101], [5.403, 6.883, 23.346], [3.829, 6.958, 19.456], [1.859, 9.732, 18.123], [0.106, 1.758, 20.004], [7.148, 0.335, 23.706], [3.655, 5.588, 23.718], [9.203, 6.958, 13.773], [7.071, 6.892, 19.433], [5.432, 1.942, 18.204], [3.653, 9.468, 22.23], [7.155, 4.43, 20.144], [1.828, 4.456, 18.192], [7.153, 5.588, 23.724], [3.696, 8.074, 16.275], [8.903, 8.354, 21.956], [0.101, 9.68, 20.035], [8.874, 0.485, 19.619], [5.402, 3.103, 21.952], [0.16, 5.588, 23.726], [1.898, 1.629, 23.338], [0.355, 5.727, 15.543], [5.497, 0.456, 19.577], [8.854, 0.955, 16.193], [2.49, 6.94, 13.825], [0.154, 9.469, 22.232], [0.147, 0.334, 23.707], [8.905, 6.886, 23.352], [0.121, 8.536, 18.223], [7.152, 4.222, 22.248], [3.656, 9.687, 20.081], [3.65, 2.777, 23.767], [0.157, 8.032, 23.765], [1.745, 1.972, 18.066], [5.605, 9.314, 15.483], [4.383, 0.115, 15.2], [0.034, 3.527, 12.54], [7.267, 2.663, 16.35], [3.6, 10.159, 12.928], [8.949, 2.504, 14.614], [6.777, 7.83, 15.647], [1.177, 10.038, 11.879], [3.985, 3.81, 13.898], [0.353, 1.967, 13.543], [3.685, 2.74, 16.383], [0.022, 7.012, 19.624], [2.528, 8.852, 12.031], [1.632, 3.114, 14.93], [9.008, 7.033, 17.491], [8.968, 6.845, 15.574], [1.912, 0.991, 13.029], [1.986, 6.87, 15.805], [7.386, 10.418, 15.441], [10.31, 5.496, 12.719], [2.014, 1.462, 16.21]]}, "structure_after_r2SCAN": {"cell_angstrom": [10.5, 10.5, 29.0], "elements": "Si O O Si O O O O O O O O O O Si O O O O Si O Si O Si O O O Si O O Si O Si Si O O O O O Si O O Si Si Si Si Si O O O O O O Si Si O O O Si Si Si Si O O O O O O Si Si O O O O O Hf O O Hf Hf O O O Hf Hf O Hf O Hf O O Hf O O O O O O O O O O Hf Hf O Hf O Hf Hf Hf O O Hf O O O O O O O O Hf O O O O O O Hf O O Hf O Hf Hf O Hf O Hf Hf Hf O O O O U O O O Li O O Li O U O O O O O U O U O Li Li", "tags": "0110000011001011011111110101001001100110111010111110011011000011000001101222211212122212221112222212212111211111211122111211212112221111222121221111111111111111111111", "positions_angstrom": [[5.218, 5.362, 7.993], [1.206, 6.35, 11.686], [8.068, 3.696, 9.39], [4.324, 3.213, 6.104], [1.137, 1.319, 5.919], [6.629, 0.207, 6.122], [0.399, 10.289, 8.074], [4.559, 6.758, 7.434], [1.745, 5.434, 9.219], [2.951, 4.96, 15.91], [2.836, 3.386, 5.462], [2.194, 7.564, 6.65], [0.85, 8.026, 9.817], [7.838, 1.337, 8.239], [1.732, 3.766, 9.163], [9.73, 5.843, 10.012], [4.456, 1.588, 6.232], [9.16, 9.497, 9.788], [6.337, 7.098, 11.46], [7.535, 3.114, 14.9], [5.395, 5.468, 9.573], [4.322, 9.927, 9.425], [3.571, 0.709, 10.096], [5.083, 3.399, 12.946], [0.028, 6.51, 5.501], [9.925, 0.198, 12.021], [10.154, 7.907, 7.655], [0.756, 6.416, 10.122], [5.563, 3.87, 5.228], [4.366, 4.037, 7.526], [2.972, 3.458, 15.238], [4.326, 9.26, 6.281], [7.028, 4.199, 5.929], [9.431, 4.531, 9.063], [0.241, 7.929, 15.941], [3.38, 8.829, 8.646], [7.637, 2.713, 6.138], [5.26, 9.27, 10.54], [4.61, 2.215, 11.942], [1.472, 2.885, 6.198], [3.763, 6.538, 11.322], [7.56, 9.435, 11.827], [6.134, 8.681, 11.792], [0.607, 7.782, 6.331], [2.572, 7.174, 12.215], [0.201, 0.11, 6.452], [8.651, 10.378, 11.092], [5.492, 4.689, 12.071], [0.063, 0.482, 15.27], [6.368, 2.955, 13.802], [5.366, 8.892, 13.198], [1.792, 2.91, 7.79], [9.182, 0.542, 6.141], [5.248, 5.956, 11.112], [7.346, 2.211, 9.517], [9.522, 5.233, 7.551], [5.713, 2.442, 9.642], [3.01, 3.238, 10.045], [10.381, 8.952, 8.887], [7.81, 1.194, 6.637], [5.103, 0.162, 6.674], [3.623, 8.076, 7.22], [0.143, 3.501, 9.494], [7.902, 1.297, 10.734], [5.194, 0.178, 8.282], [0.514, 9.245, 5.617], [6.644, 5.122, 7.224], [0.252, 3.848, 5.725], [9.777, 5.136, 5.964], [4.24, 2.182, 10.367], [1.732, 6.766, 17.816], [8.309, 4.967, 5.242], [8.835, 3.993, 18.171], [5.303, 7.889, 21.866], [5.304, 5.17, 21.682], [1.806, 6.424, 23.264], [1.805, 5.171, 21.682], [5.34, 4.046, 18.092], [8.688, 5.441, 19.55], [5.301, 1.169, 23.255], [7.16, 1.306, 19.717], [3.551, -0.124, 23.62], [3.52, 1.224, 19.759], [7.052, 9.007, 22.152], [0.053, 3.762, 22.169], [1.8, 2.644, 21.873], [3.454, 8.171, 18.262], [7.049, 2.316, 23.689], [8.8, 1.169, 23.258], [8.802, 2.647, 21.877], [9.119, 9.538, 17.679], [3.617, 2.68, 18.33], [7.093, 9.347, 20.01], [7.052, 7.571, 23.686], [1.796, -0.08, 21.668], [8.806, 5.175, 21.688], [8.799, -0.078, 21.669], [1.804, 7.891, 21.865], [0.104, 4.076, 20.092], [0.05, 2.316, 23.691], [5.301, -0.082, 21.668], [8.96, 1.516, 17.915], [3.552, 3.759, 22.162], [1.762, 0.207, 19.576], [7.963, 4.65, 15.148], [5.399, 5.339, 19.61], [3.554, 7.572, 23.684], [1.8, 5.377, 19.523], [7.003, 2.747, 18.312], [0.06, 2.779, 18.555], [5.108, 9.233, 17.819], [3.502, 4.033, 20.011], [5.303, 6.423, 23.264], [3.721, 6.503, 19.339], [1.76, 9.298, 18.06], [0.01, 1.309, 19.928], [7.049, -0.126, 23.625], [3.556, 5.127, 23.637], [8.868, 6.867, 13.658], [6.998, 6.44, 19.321], [5.334, 1.508, 18.123], [3.553, 9.007, 22.148], [7.054, 3.988, 20.064], [1.704, 4.022, 18.119], [7.054, 5.128, 23.642], [3.565, 7.785, 16.176], [8.804, 7.894, 21.874], [-0.008, 9.228, 19.952], [8.759, 0.036, 19.543], [5.303, 2.643, 21.87], [0.061, 5.128, 23.645], [1.799, 1.169, 23.256], [0.265, 5.57, 15.04], [5.404, 0.024, 19.502], [8.755, 0.607, 16.118], [2.648, 6.637, 13.748], [0.054, 9.009, 22.15], [0.048, -0.126, 23.625], [8.806, 6.426, 23.27], [0.021, 8.131, 18.162], [7.052, 3.761, 22.167], [3.563, 9.235, 19.997], [3.55, 2.317, 23.686], [0.057, 7.572, 23.684], [1.673, 1.537, 18.002], [5.473, 8.974, 15.447], [4.256, -0.208, 15.155], [0.041, 3.34, 12.567], [7.201, 2.324, 16.276], [3.53, 10.06, 13.065], [8.786, 2.131, 14.47], [6.591, 7.441, 15.606], [1.181, 9.922, 11.856], [3.826, 3.683, 13.89], [0.276, 1.744, 13.53], [3.592, 2.454, 16.308], [-0.073, 6.562, 19.513], [2.493, 8.738, 12.172], [1.493, 2.884, 14.942], [8.961, 6.603, 17.325], [8.795, 6.618, 15.433], [1.888, 0.824, 13.039], [1.867, 6.636, 15.65], [7.297, 10.01, 15.428], [10.574, 5.234, 12.997], [1.935, 1.122, 16.137]]}, "run_times": ["melt and quench of 2 cells with the learned potential PET-MAD, 64 runs (166 atoms): 2,204 to 5,526 s each on 4 vCPUs (AMD EPYC, Intel Xeon).", "r²SCAN relaxation, 127 runs (166 atoms): 460 to 5,782 s each on 16 vCPUs (AMD EPYC, Intel Xeon).", "HSE06 single point, 4 runs (166 atoms): 668 to 1,312 s each on 16 vCPUs (AMD EPYC, Intel Xeon)."]}